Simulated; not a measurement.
{"formula": "Gd2W4O15", "space_group": "P2_1/c", "property": "altermagnetism and spin splitting", "method": {"name": "r²SCAN", "program": "dft", "known_error": "Its classing of a given order agreed with a second analysis for all 137 antiferromagnets in our tests, so it is as sure as the calculated order and structure."}, "notes": ["These values belong to the calculated collinear order, which may well not be the real one, and another order would have others.", "The values leave out spin–orbit coupling.", "The remaining notes are on the crystal's structure and ground state.", "In a wide-gap oxide of Ti, V, Nb, Ta, Mo or W, the gap in r²SCAN is typically 0 to 15% below the measured edge of absorption, by our tests.", "r²SCAN can choose the wrong magnetic order, or give one to a crystal that really has none."], "caution": "Some of these results are doubtful; see the notes after them.", "values": {"is_altermagnet": false, "largest_spin_moment_within_a_sphere_μB": 6.87, "best_other_order_less_best_altermagnet_meV_per_magnetic_atom": 0.0}, "structure": {"cell": {"a": 6.79, "b": 9.753, "c": 10.765, "beta": 105.64}, "sites": [["Gd", "4e", 0.2893, 0.0239, 0.7234], ["W", "4e", 0.1137, 0.0971, 0.1534], ["W", "4e", 0.4172, 0.7456, 0.9887], ["O", "2a", 0, 0, 0], ["O", "4e", 0.0567, 0.03, 0.2919], ["O", "4e", 0.1104, 0.2227, 0.6469], ["O", "4e", 0.2463, 0.6336, 0.3862], ["O", "4e", 0.2833, 0.6546, 0.0824], ["O", "4e", 0.3749, 0.0584, 0.1783], ["O", "4e", 0.3789, 0.1664, 0.9031], ["O", "4e", 0.4837, 0.1296, 0.6049]], "relaxed_in": "r²SCAN", "starting_structure": "a calculated one from the Materials Project"}, "ground_state": {"method": "r²SCAN", "program": "dft", "energy_above_hull_meV_per_atom": 24, "magnetic_order": "antiferromagnetic", "kind_of_order_is_decided_in_this_method": false}, "notes_on_the_results": {"notes": ["In the calculated order, spins are opposed in all of the Gd–Gd pairs at 5.35 Å and in all at 5.60 Å. The real crystal's pattern can be another.", "It isn't an altermagnet, since an inversion takes one spin's atoms to the other's, which makes the two spins' bands the same at every k-point. Of the orders that were searched, the best altermagnet lies within 0.5 meV per Gd of it, which is too close to rank. That compares the best order of each sort on the structure and k-points of the search's rougher runs, and so leaves out what each gains by relaxing.", "The remaining notes are on the crystal's structure and ground state.", "The magnetic order is undecided, since the lowest states are too close to rank with confidence."]}}